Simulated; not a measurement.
{"formula": "ZrNiAl2", "space_group": "R-3m", "property": "orbital make-up of the electronic states", "method": {"name": "r²SCAN, with Löwdin's projections of the states", "program": "our DFT code", "known_error": "In our tests on 61 crystals, our DFT code and VASP agreed within 0.05 eV on a centre and 1 point on a share nine times in ten, but another choice of orbitals often changes a share by 10 to 60% of itself, and typically moves a centre by 0.1 eV, or by 0.3 for an early metal's d and 0.7 for a metal's p."}, "notes": ["Our DFT code projects the states on free atoms' orbitals, made orthogonal by Löwdin's method, and our own script averages over energy, so counts and shares are approximate.", "A shell's centre is the mean energy of the middle 80% of its filled states, over all its element's atoms, and its marks are the means around their 10% and 90% points. Its count includes its share of the bonds, so a formally empty shell has one too.", "Energies are from the Fermi level, and states are counted down to −12 eV, or −17 for Zr 4d and Al 3p. A shell may have gaps between its marks, so its centre is a mean and needn't be a level. Weight in a distant band can pull a mark far out, and the centre too.", "Densities of states are of both spins, and are converged to about 5%, except beside narrow peaks and in dips. Those at the Fermi level are averaged over about 0.1 eV, so beside a steep edge they take in its tail.", "The rest of the states lies in shells that aren't named, such as most elements' outer s, or in no orbital, as between the atoms. Most metals' empty p shells aren't projected on, so their neighbours' counts and shares take in part of that weight."], "caution": "The crystal's structure or ground state is in some doubt; see the notes after the results.", "values": {"filled_shells": {"Zr 4d": {"electrons_per_atom": 3.1, "centre_eV": -1.75, "lower_mark_eV": -4.8, "upper_mark_eV": -0.3}, "Ni 3d": {"electrons_per_atom": 8.9, "centre_eV": -2.08, "lower_mark_eV": -3.3, "upper_mark_eV": -0.9}, "Al 3p": {"electrons_per_atom": 2.4, "centre_eV": -3.38, "lower_mark_eV": -7.3, "upper_mark_eV": -0.7}}, "states_at_the_fermi_level_per_eV_per_atom": 0.46, "mean_states_per_eV_per_atom_in_ranges_from_the_fermi_level": {"−1.5 to 0 eV": 0.88, "−0.3 to 0 eV": 0.6, "0 to 0.3 eV": 0.52, "0 to 1.5 eV": 0.38}, "shares_at_the_fermi_level_percent": {"Zr 4d": 49, "Ni 3d": 22, "Al 3p": 22, "the rest": 7}, "states_at_the_fermi_level_per_eV_per_atom_of_its_element": {"Zr 4d": 0.91, "Ni 3d": 0.41, "Al 3p": 0.2}}, "structure": {"cell": {"a": 5.21, "c": 23.804}, "sites": [["Zr", "3a", 0, 0, 0], ["Zr", "6c", 0, 0, 0.144], ["Ni", "3b", 0, 0, 0.5], ["Ni", "6c", 0, 0, 0.3348], ["Al", "18h", 0.1659, 0.8341, 0.2519]], "relaxed_in": "r²SCAN", "starting_structure": "a calculated one from the Alexandria database"}, "ground_state": {"method": "r²SCAN", "program": "our DFT code", "energy_above_hull_meV_per_atom": 41, "magnetic_order": "ferromagnetic", "kind_of_order_is_decided_in_this_method": false}, "notes_on_the_results": {"notes": ["Within 1.5 eV of the Fermi level the density of states, per eV and atom and averaged over about 0.1 eV, is highest (1.44) at −1.20 eV. It stays above half of that from −1.48 to −0.28 eV. Within 1.5 eV of the Fermi level it is lowest (0.24) at +0.95 eV.", "The remaining notes are on the crystal's structure and ground state.", "Another structure of this formula, one from Alexandria in space group Cmcm, lies 35 meV per atom below the crystal.", "The magnetic order is undecided, since the lowest states are too close to rank with confidence. DFT often gives a metal weak moments that the real one lacks, so this one's may not be real."]}, "run_times": {"this_property": ["Our DFT code, r²SCAN single point with density of states (12 atoms, 8×8×8 k-mesh, 15×15×15 k-mesh for the density of states, spin-polarised): 2.7 min on 16 vCPUs (Intel Xeon)."]}}